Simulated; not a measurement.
{"formula": "YScCTe", "space_group": "P-3m1", "property": "optical response and colour of a metal", "method": {"name": "r²SCAN", "program": "dft", "known_error": "In our tests on 21 metals, its reflectance near 633 nm missed the measured one by 4 percentage points in the median, but by 19 to 28 in copper, TiN and AuAl₂, and in an earlier test by 38 in VN."}, "notes": ["The spectrum is that of independent particles, without local fields or spin–orbit coupling. The free electrons' damping isn't calculated, but taken as 0.1 eV. The transitions between bands are smeared by 0.1 eV, and their lifetimes, which would smooth peaks and dips, are left out.", "A reflectance is a flat surface's at normal incidence, and the colour is that of its mirror reflection in daylight. They and ε are means over polarisations. The film is free-standing and has that mean ε, and the sunlight is AM1.5G. The sphere is far smaller than the wavelength, and a value for a range is a mean over photon energy. The dip is the lowest clear local minimum from 390 to 750 nm, and its place is only rough.", "The lowest plasmon is taken as the first energy at which ε₁ rises through zero with an ε₂ under 2, or under 5 if that zero is sharp. The strongest peak of energy loss can lie far higher."], "structure": {"cell": {"a": 3.729, "c": 13.513}, "sites": [["Y", "2d", "1/3", "2/3", 0.0982], ["Sc", "2d", "1/3", "2/3", 0.4138], ["C", "1a", 0, 0, 0], ["C", "1b", 0, 0, 0.5], ["Te", "2d", "1/3", "2/3", 0.7356]], "relaxed_in": "r²SCAN", "starting_structure": "a calculated one from the Open Quantum Materials Database"}, "values": {"unscreened_plasma_energy_of_free_electrons_eV": 2.02, "least_unscreened_plasma_energy_over_polarisations_eV": 0.91, "polarisation_of_plasmon_and_onset": "across c", "lowest_plasmon_eV": 0.65, "interband_onset_eV": null, "width_of_clear_window_above_plasmon_eV": 0.0, "reflectance_percent": {"450 nm": 30, "550 nm": 37, "633 nm": 38, "650 nm": 38}, "permittivity_at_633_nm": {"ε1": 10, "ε2": 11}, "dip_in_reflectance": {"wavelength_nm": 440, "reflectance_percent": 30}, "interband_ε2": {"0.5 eV": 4.7, "0.75 eV": 1.0, "1 eV": 5.4, "1.25 eV": 8.3, "1.5 eV": 11, "2 eV": 11, "3 eV": 7.3, "5 eV": 9.2}, "colour_CIELAB": {"L*": 67, "a*": 0, "b*": 9, "C*": 9}, "sunlight_absorbed_by_an_opaque_piece_percent": 63, "daylight_through_a_10_nm_film_percent": 38, "width_of_hyperbolic_range_eV": 0.06, "absorption_of_a_small_sphere_in_water_um2_per_um3": {"400 to 700 nm": 13, "700 to 1350 nm": 4.1}, "mean_interband_ε2_from_800_to_2500_nm": 5.6}, "ground_state": {"method": "r²SCAN", "program": "dft", "energy_above_hull_meV_per_atom": 66, "magnetic_order": "none"}, "notes_on_the_results": {"notes": ["The free electrons' plasma energy is 2.02 eV (2.4 across c and 0.9 along c). The plasmon is given for light polarised across c, where the crystal conducts best. With the transitions between bands, the lowest plasmon lies at 0.65 eV, where that polarisation's ε₁ rises through zero and ε₂, with the free electrons' part, is 3.8. With such a loss a zero counts only if its width is under a fifth of its energy, and this one's width is 0.11 eV, which depends on the assumed damping. By axis, the lowest plasmons are: 0.65 eV across c and none under 8 eV (a zero at 0.42 eV is too damped) along c.", "Up to 8 eV, the mean ε₂ of the transitions between bands has local peaks of 12 at 2.1 eV, 10 at 4.4 eV and 7.7 at 7.6 eV. For light polarised across c, the ε₂ of the transitions between bands is already over 1 at 0.3 eV, the lowest energy that is looked at, so no onset is given. It is over 1 at the plasmon, so no clear window, in which it would stay under 1, opens there.", "At 633 nm, by axis, ε is 5.9 + 9.2i across c and 19 + 14i along c. Depending on the polarisation, it reflects 35% across c and 45% along c, a contrast of 11 points by the unrounded values.", "Between 0.5 and 5 eV, a small sphere of it in water absorbs with its most prominent peak at 0.61 eV, where its cross-section for each volume is 8.8 μm² per μm³ and ε is −2.6 + 4.8i for the polarisation that absorbs most. By 5 eV that cross-section has risen further, to 42. The sphere's plasmon needs ε₁ near −3.5 and a small ε₂.", "From 0.47 eV to 0.53 eV the crystal is hyperbolic: ε₁ is negative for one polarisation and positive for another, and in both larger in size than ε₂. The loss matters least at 0.48 eV, where ε is −13 + 12i across c and 3.7 + 2.0i along c. Its lower end is set by the positive ε₁, and just beyond it ε is 2.5 + 2.5i along c. Its upper end is set by the negative ε₁, and just beyond it ε is −8.1 + 8.1i across c."]}, "run_times": {"this_property": ["r²SCAN single point with independent-particle optics (8 atoms, 450 k-points, 110 bands, k·p interpolation between the k-points): 72 s on 4 vCPUs (Intel Xeon)."]}}